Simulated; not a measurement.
{"formula": "Sc2Nb3Ge4", "space_group": "P2_1/c", "property": "Bader charges", "method": {"name": "r²SCAN, with Bader's analysis of the density", "program": "our DFT code", "known_error": "In our tests on over 100 crystals, our DFT code's and VASP's mean charges of an element differed by 0.01 e in the median, and by about 0.3 e at most, in perchlorates, where our DFT code's match a calculation with all the electrons."}, "notes": ["Sites are numbered by element in the order of the structure's list, and are given only where an element's atoms differ by 0.05 e or more.", "A Bader charge is not an oxidation state: in a salt it's usually smaller, and in an alloy it also counts how the atoms share the space.", "Our own script averages the atoms' charges, and gives any maximum of the density on a bond between two like atoms of a non-metal or metalloid to those atoms.", "Electrons between the atoms, as in an electride, count as an atom's unless the density has a maximum there."], "caution": "The crystal's structure or ground state is in some doubt; see the notes after the results.", "values": {"mean_charges_e": {"Sc": 1.51, "Nb": 0.77, "Ge": -1.33}, "charges_of_unlike_sites_e": {"Nb1": 0.71, "Nb2": 0.8, "Ge1": -1.28, "Ge2": -1.39}, "mean_basin_volumes_Å3": {"Sc": 11.6, "Nb": 16.3, "Ge": 21.7}}, "structure": {"cell": {"a": 7.014, "b": 7.02, "c": 6.842, "beta": 109.53}, "sites": [["Sc", "4e", 0.3137, 0.1725, 0.4426], ["Nb", "2a", 0, 0, 0], ["Nb", "4e", 0.2464, 0.6792, 0.2553], ["Ge", "4e", 0.0179, 0.1317, 0.635], ["Ge", "4e", 0.4195, 0.5303, 0.6496]], "relaxed_in": "r²SCAN", "starting_structure": "a calculated one from the Alexandria database"}, "ground_state": {"method": "r²SCAN", "program": "our DFT code", "energy_above_hull_meV_per_atom": 8, "magnetic_order": "none"}, "notes_on_the_results": {"notes": ["The remaining notes are on the crystal's structure and ground state.", "The crystal lies 8 meV per atom above another structure of this formula, one from the Materials Project in space group Pnma."]}, "run_times": {"this_property": ["Our DFT code, r²SCAN single point with Bader charges (18 atoms, 280 k-points): 38 s on 16 vCPUs (Intel Xeon)."]}}